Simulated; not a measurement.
{"formula": "Sc6AuIn5", "space_group": "Cmmm", "property": "a calculation that gave no result", "of": {"calculation": "magnetocrystalline anisotropy", "settings": {"functional": "r2SCAN", "self-consistent": false}}, "method": {"name": "magnetocrystalline anisotropy, for the crystal as relaxed in r²SCAN", "program": "dft"}, "caution": "The crystal's structure or ground state is in some doubt; see the notes after the results.", "structure": {"cell": {"a": 4.514, "b": 13.56, "c": 8.503}, "sites": [["Sc", "4k", 0, 0, 0.2414], ["Sc", "8n", 0, 0.3354, 0.2457], ["Au", "2b", 0.5, 0, 0], ["In", "2c", 0.5, 0, 0.5], ["In", "4i", 0, 0.1653, 0], ["In", "4j", 0, 0.1666, 0.5]], "relaxed_in": "r²SCAN", "starting_structure": "a calculated one from the Alexandria database"}, "ground_state": {"method": "r²SCAN", "program": "dft", "energy_above_hull_meV_per_atom": 33, "magnetic_order": "antiferromagnetic", "kind_of_order_is_decided_in_this_method": false}, "notes_on_the_results": {"notes": ["The anisotropy is not settled, since the spins' response to spin–orbit coupling could not be solved.", "The remaining notes are on the crystal's structure and ground state.", "The magnetic order is undecided, since the lowest states are too close to rank with confidence. DFT often gives a metal weak moments that the real one lacks, so this one's may not be real."]}, "run_times": {"this_calculation": ["r²SCAN single point with force-theorem magnetic anisotropy, stopped by an error (12 atoms, 144 k-points, spin-polarised): 79 s on 16 vCPUs (AMD EPYC)."]}}